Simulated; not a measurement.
{"material": "amorphous Si₀.₉Al₀.₁O₁.₉₅ on Si", "family": "amorphous insulators on silicon, germanium and other cubic channels", "design": {"channel": "Si", "host": "Si", "guest": "Al", "share": 0.1, "nitrogen": 0}, "what": "band alignment of amorphous Si₀.₉Al₀.₁O₁.₉₅ and Si(001), as the mean of 10 stacks", "method": "A stack is periodic, with two abrupt interfaces on Si(001), and has no native oxide, interlayer, hydrogen or fixed charge. The insulator has just enough extra anions to take the electrons of the faces' cut bonds. The insulator was melted and quenched between the faces by the learned potential PET-MAD, with every mass set to 25 u, under restraints that keep the channel whole, its back bonds free of anions, the anions apart and the film unpolarised. Then r²SCAN relaxed it for up to about eight steps at one k-point, with the channel's inner planes held, and lined up the two sides by the potentials at their atoms. The insulator's edges are medians over 6 cells of the glass alone, which PET-MAD quenched and r²SCAN relaxed. They are from PBE0 with 1/ε∞ of exact exchange, in one snapshot of PET-MAD's zero-point and 300 K vibrations. The channel's edges are HSE06's at r²SCAN's lattice, with the valence edge raised as spin–orbit coupling raises r²SCAN's. The code is our DFT code, but for the channel's lattice and spin–orbit shift and the glass's ε∞, which are VASP's. The optical permittivity is from r²SCAN in VASP.", "check_against_measurements": {"summary": "This method failed its check, against internal photoemission from one group on 12 channels and photoemission from seven groups on silicon. Between channels, a change in the insulator's conduction edge over the channel's valence edge was 0.68 eV off (root mean square), where 0.5 was allowed and predicting no change gives 0.70. A change of insulator was 0.69 eV off for electrons, against 0.64, and 0.87 for holes, against 0.92. Without silica, both were about twice as far off as predicting no change. Against internal photoemission, the conduction edges of insulators other than silica lay 0.5 eV too low on silicon, on average, and 0.5 eV too high on germanium. Barriers for holes were 0.7 eV too high on average, and Al₂O₃'s and HfO₂'s on silicon 0.9 to 2.3 eV too high. Nine of the alloy channels weren't compared, SiGe among them. The channel's gap, which the barrier for electrons subtracts, is unchecked, as are the density, the permittivity and the bonds.", "properties": {}}, "caveats": ["The potential feels no long-range field, and it sets where the ions near the interface end up, and so the interface's dipole. Melting eight pairs again in r²SCAN moved their mean barriers by up to 0.7 eV, and the standard errors leave that out.", "A stack has a gap if r²SCAN gives it over 0.3 eV at its one k-point. The others are averaged in, and the mean is unsound if they are the majority.", "By our own rule, a cell is partly crystallised if its cations' strongest Bragg peak is over half a perfect crystal's. Glassy ones have 0.15 to 0.4 of it, and some lie between.", "The hybrid's gaps of these glasses can miss those of real films by about 2 eV either way. Silica's is 9.9 eV against a measured 8.9 (Afanas'ev and Stesmans, 2000)."], "against_photoemission": "This very pair wasn't compared. In the check's SiO₂ on Si, the insulator's conduction edge over the channel's valence edge is 0.11 eV below the median of 3 series of measurements (whose values span 0.2 eV), and the barrier for holes is 1.13 eV above the median of 5 series of measurements (whose values span 0.5 eV). This design may miss by another amount.", "percent_of_stacks_with_a_gap": 90.0, "channel_gap_ev": 1.117, "values": {"electron_barrier_ev": 3.134, "hole_barrier_ev": 5.068, "insulator_gap_ev": 9.319, "density_g_cm3": 2.259, "optical_permittivity": 2.162}, "standard_errors_of_sampling": {"electron_barrier_ev": 0.303, "hole_barrier_ev": 0.306, "insulator_gap_ev": 0.157, "density_g_cm3": 0.031, "optical_permittivity": 0.019}, "standard_deviation_between_stacks_ev": 0.929, "with_the_glass_edges_from": {"r2scan": {"electron_barrier_ev": 1.908, "hole_barrier_ev": 2.426}, "hse06": {"electron_barrier_ev": 2.147, "hole_barrier_ev": 3.307}, "dielectric_dependent_pbe0_at_rest": {"electron_barrier_ev": 3.219, "hole_barrier_ev": 5.266}}, "partly_crystallised_but_counted_with_the_rest": {"stacks": "0 of 10", "cells_of_the_glass": "0 of 6"}, "definitions": "The barrier for holes is the channel's valence edge less the insulator's, and that for electrons is the insulator's conduction edge less the channel's. By our own rule, the glass's valence edge passes over one filled level for every 20 anions, which in oxides usually puts it 0.2 to 0.7 eV under the highest, and with nitrogen can put it further. Its conduction edge passes over up to as many empty levels that are spread over fewer than ten atoms.", "run_times": ["r²SCAN and HSE06 on the channel's crystal in our DFT code (8 atoms): 26 s on 16 vCPUs (Intel Xeon).", "melt, quench and vibrations of the glass with PET-MAD, 6 runs (118 atoms): 2,426 to 2,746 s each on 4 vCPUs (AMD EPYC).", "r²SCAN relaxation of the glass in our DFT code, 6 runs (118 atoms): 82 to 181 s each on 16 vCPUs (AMD EPYC, Intel Xeon).", "levels of the glass in our DFT code, once with HSE06 and twice with dielectric-dependent PBE0, 6 runs (118 atoms): 219 to 574 s each on 16 vCPUs (AMD EPYC, Intel Xeon).", "melt and quench of the insulator on the channel with PET-MAD, 10 runs (231 atoms): 1,100 to 1,548 s each on 16 vCPUs (AMD EPYC).", "r²SCAN relaxation of the stack in our DFT code, 10 runs (231 atoms): 100 to 411 s each on 16 vCPUs (AMD EPYC, Intel Xeon)."]}